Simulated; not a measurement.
{"formula": "ZrTiPd", "space_group": "Amm2", "property": "relaxed structure and formation energy", "method": {"name": "r²SCAN", "program": "dft", "known_error": "On alloys and other crystals with few anions or none in our tests, it missed measured formation enthalpies by 0.05 eV per atom and volumes by 1.5% on average. Its competing phases and elements may have used any of our builds. Put on one zero, their energies agreed within 0.13 meV per atom in nine of ten, but about one magnetic run in fifty ended in another state."}, "notes": ["A learned potential took the relaxation's first steps, and DFT finished it. No distortion of lower symmetry was looked for, except any that an order of spins or orbitals brings, so the crystal may be unstable against one.", "The hull is built from a list of measured and predicted phases of these elements, in the same method. Most of those were relaxed by a learned potential and then loosely by DFT, which in a few left the potential's cell as it was.", "In our tests the cohesive energies of 22 transition metals missed by 0.4 eV per atom on average, and a compound carries its elements' errors in proportion.", "The states at the Fermi level are averaged over about 0.1 eV.", "A label such as Zr1 counts that element's sites, in the structure's order.", "The formation energy is relative to ω-Zr (lower in r²SCAN than its usual form), ω-Ti (lower in r²SCAN than its usual form) and fcc Pd (ferromagnetic in r²SCAN, unlike the real metal; the moments lower that metal by about 10 meV per Pd atom).", "Our list of phases has no other structure of this formula, so none was compared.", "The relaxed crystal is itself among the listed phases, one from the Materials Project."], "caution": "Some of these results are doubtful; see the notes after them.", "values": {"formation_energy_eV_per_atom": -0.422, "energy_above_hull_meV_per_atom": 49, "cohesive_energy_eV_per_atom": 5.25, "band_gap_eV": 0.0, "states_at_fermi_level_per_eV_per_atom": 1.12, "unenhanced_sommerfeld_coefficient_mJ_per_K2_per_mol_of_atoms": 2.63, "density_g_per_cm3": 7.52, "volume_Å3_per_atom": 18.08, "magnetic_order": "ferromagnetic", "kind_of_order_is_decided_in_this_method": false, "net_moment_μB_per_formula_unit": 0.26, "dimensions_of_bonding": 3, "is_polar": true, "nearest_neighbours_Å": {"Ti–Ti": 2.55, "Ti–Pd": 2.56, "Pd–Pd": 2.66, "Zr–Pd": 2.96}, "neighbours": {"Zr1": "5 Pd (2 at 3.00, 1 at 3.14 and 2 at 3.15 Å), 7 Ti at 3.15 to 3.20 Å and 4 Zr (1 at 3.26, 2 at 3.29 and 1 at 3.32 Å)", "Zr2": "7 Pd at 2.96 to 3.33 Å, 5 Ti (1 at 3.03, 2 at 3.08 and 2 at 3.19 Å) and 4 Zr (1 at 3.25, 1 at 3.26 and 2 at 3.29 Å)", "Ti1": "4 Ti (2 at 2.55 and 2 at 2.81 Å), 2 Pd at 2.66 Å and 6 Zr (2 at 3.03 and 4 at 3.20 Å) [icosahedron]", "Ti2": "6 Pd (2 at 2.56, 2 at 2.66 and 2 at 2.70 Å) and 6 Zr at 3.19 Å [icosahedron]", "Ti3": "4 Ti (1 at 2.55, 1 at 2.66 and 2 at 2.81 Å), 2 Pd at 2.66 Å and 6 Zr (2 at 3.08, 2 at 3.15 and 2 at 3.16 Å) [icosahedron]", "Pd1": "4 Ti (1 at 2.56 and 3 at 2.66 Å), 2 Pd at 2.78 Å and 6 Zr at 3.08 to 3.21 Å [icosahedron]", "Pd2": "4 Pd (1 at 2.66, 2 at 2.78 and 1 at 2.81 Å), 2 Ti at 2.66 and 2.70 Å and 6 Zr (2 at 2.96, 2 at 3.00 and 2 at 3.33 Å) [icosahedron]"}, "lowest_mixture_of_other_formulas": [{"formula": "Ti2Pd", "space_group": "I4/mmm", "share_of_atoms": 0.5, "formation_energy_eV_per_atom": -0.453, "structure_is_from": "the Materials Project"}, {"formula": "Zr2Pd", "space_group": "I4/mmm", "share_of_atoms": 0.5, "formation_energy_eV_per_atom": -0.49, "structure_is_from": "the Materials Project"}], "energy_above_that_mixture_meV_per_atom": 49}, "structure": {"cell": {"a": 8.597, "b": 5.466, "c": 9.233}, "sites": [["Zr", "4c", 0.1932, 0, 0], ["Zr", "4c", 0.3112, 0, 0.3353], ["Ti", "2a", 0, 0, 0.4885], ["Ti", "2b", 0.5, 0, 0.8059], ["Ti", "4d", 0, 0.2432, 0.2522], ["Pd", "4c", 0.2453, 0, 0.6633], ["Pd", "4e", 0.5, 0.2432, 0.0557]], "relaxed_in": "r²SCAN", "before_relaxation": {"source": "a calculated one from the Materials Project", "space_group": "Amm2", "cell": {"a": 8.699, "b": 5.48, "c": 9.238}, "sites": [["Zr", "4c", 0.1905, 0, 0], ["Zr", "4c", 0.3135, 0, 0.336], ["Ti", "2a", 0, 0, 0.4878], ["Ti", "2b", 0.5, 0, 0.8139], ["Ti", "4d", 0, 0.2419, 0.2503], ["Pd", "4c", 0.2458, 0, 0.6664], ["Pd", "4e", 0.5, 0.2432, 0.0613]]}}, "notes_on_the_results": {"notes": ["The magnetic order is undecided, since the lowest states are too close to rank with confidence. DFT often gives a metal weak moments that the real one lacks, so this one's may not be real."]}, "run_times": {"relaxation_and_ground_state": ["The learned potential PET-MAD, first guess at the structure, which DFT may not use (12 atoms): 10 s on 4 vCPUs (Intel Xeon).", "r²SCAN single point, 11 runs: from 33 s (12 atoms, 180 k-points, light settings) to 6.4 min (12 atoms, 486 k-points, spin-polarised) on 4 vCPUs, summing to 25 min.", "r²SCAN relaxation (12 atoms, 180 k-points, spin-polarised, 6 steps): 6 s on one H100 GPU.", "r²SCAN single point, 6 runs (24 atoms, spin-polarised): from 2.9 min (96 k-points, light settings) to 33 min (243 k-points) on 4 vCPUs, summing to 65 min.", "r²SCAN single point with band energies (12 atoms, 486 k-points, bands at 188 k-points, spin-polarised): 74 s on 16 vCPUs (AMD EPYC).", "Together these used 6.3 vCPU-hours and 6 s of an H100."]}}